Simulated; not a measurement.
{"formula": "Sb2SeS2", "space_group": "Pnma", "property": "electronic permittivity and Born charges", "method": {"name": "HSE06 perturbation theory, with the ions held, on the structure from r²SCAN+rVV10", "program": "dft", "known_error": "In our tests of HSE06 on 19 crystals without moments, the electronic permittivity was typically 2% from the measured one, and at worst 35% too low."}, "notes": ["Those differ slightly, which adds to the error of any difference between the runs, and can by itself fail a check.", "The values leave out spin–orbit coupling.", "The remaining notes are on the crystal's structure and ground state.", "Without spin–orbit coupling, a narrow gap in r²SCAN+rVV10 of a compound of Sb, Te, Hg or Tl can be too wide as well as too narrow."], "caution": "Some of these results are doubtful; see the notes after them.", "values": {"electronic_permittivity": null, "refractive_index": null, "principal_refractive_indices": null, "birefringence": null, "reflectance_below_the_gap": null, "electronic_polarisability_Å3_per_formula_unit": null, "electronic_permittivity_tensor": null, "born_charges_e": null}, "structure": {"cell": {"a": 8.658, "b": 5.49, "c": 11.823}, "sites": [["Sb", "4c", 0.138, 0.25, 0.2345], ["Sb", "4c", 0.1504, 0.25, 0.9054], ["Se", "4c", 0.3411, 0.25, 0.0732], ["S", "4c", 0.3635, 0.25, 0.7662], ["S", "4c", 0.4018, 0.25, 0.3962]], "relaxed_in": "r²SCAN+rVV10", "starting_structure": "a calculated one from the Alexandria database"}, "ground_state": {"method": "r²SCAN+rVV10", "program": "dft", "energy_above_hull_meV_per_atom": 89, "magnetic_order": "none"}, "notes_on_the_results": {"notes": ["The numbers that follow are only as calculated, and are too unsure to count as results. The response to a field didn't converge with the k-points of our usual mesh, and no finer one was run.", "Electronic permittivity ε∞, with the ions held: 9.01 along a, 20.17 along b and 10.17 along c, with a mean of 13.12. Well below the gap and above the vibrations, the mean gives a refractive index of 3.622, and the birefringence is 1.489.", "Born charges in e, as means over directions: Sb1 +5.40 (principal values +3.11, +4.96 and +8.11), Sb2 +4.98 (principal values +3.00, +5.03 and +6.92), Se −1.72 (principal values −3.82, −1.52 and +0.17), S1 −4.15 (principal values −8.07, −3.81 and −0.56), S2 −4.51 (principal values −7.13, −3.81 and −2.57).", "Where the gap without exact exchange is narrow or closed, as it is here, HSE06's electronic permittivity can be far off.", "The structure's stability wasn't tested in HSE06. In r²SCAN+rVV10 a vibration at Γ is imaginary, at 112i cm⁻¹.", "The remaining notes are on the crystal's structure and ground state.", "Another structure of this formula, one built by analogy with a form of Sb₂Te₂Se, in space group R-3m, whose strongest bonds, judged by their lengths, form layers, lies 13 meV per atom below the crystal."]}, "run_times": {"this_property": ["HSE06 single point (20 atoms, 16 k-points): 36 s on 16 vCPUs (AMD EPYC).", "HSE06 DFPT permittivity and Born charges with their ground state (20 atoms, 16 k-points): 30 min on 32 vCPUs (AMD EPYC).", "r²SCAN DFPT permittivity and Born charges with their ground state (20 atoms, 16 k-points): 3.2 min on 16 vCPUs (AMD EPYC).", "r²SCAN DFPT permittivity and Born charges with their ground state (20 atoms, 80 k-points, 400-point k-mesh for the density and further k-points of its own for the field's response): 3.2 min on 16 vCPUs (AMD EPYC).", "Together these used 18 vCPU-hours."]}}